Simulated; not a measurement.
{"reaction": "[Cu(H₂O)₄]⁺ + C₄H₁₃N₃ ⇌ [Cu(C₄H₁₃N₃)(H₂O)]⁺ + 3 H₂O", "what": "Binding of C₄H₁₃N₃, to give Cu(I) with 1 × diethylenetriamine, at a net charge of +1", "ligand": {"name": "diethylenetriamine", "as_a_neutral_molecule": "C₄H₁₃N₃", "SMILES_without_its_movable_protons,_and_with_its_donors_numbered": "[NH2:1]CC[NH:2]CC[NH2:3]"}, "about": "An equilibrium in water at 25 °C and infinite dilution, of the sort that decides what wet etches, cleans and polishes dissolve and keep in solution. A complex here has one central atom, and is given in its lowest form found, with whatever number of bound waters that has. Ions and ligands are crossed to fill series, so many of these species would really precipitate, polymerise or react further, or form too slowly to be seen, and none of that is considered.", "series": ["Binding of C₄H₁₃N₃, to give M(I) with 1 × diethylenetriamine, at a net charge of +1", "Binding of L, with a charge of 0, to give Cu(I) with 1 × L, at a net charge of +1", "Binding of C₄H₁₃N₃, to give Cu(I) with n × diethylenetriamine, at a net charge of +1"], "method": {"solvent": "There are two models of the water, both inside a continuum. The fuller one gives each solute 12 explicit outer waters, beyond any that are bound to its centre. The other has no outer waters. The continuum has no hydrogen bonds, and hydrates small or highly charged ions too weakly, so without outer waters a reaction that neutralises charge is often too favourable by many powers of ten.", "structures": "The learned potential OrbMol-v2, with a cheap continuum and corrections from DFT, searched the number of bound waters, the donors, the protons' places, the shape and the conformation. The lowest forms were then relaxed in B3LYP-D4 by PySCF, in C-PCM water with SMD's radii, with def2-SVP on H to F, def2-TZVP on heavier atoms (less the main groups' f functions), and diffuse functions on N, chalcogens and halogens. They were ranked by their free energy in ωB97M-V, the main method, less 8 kJ/mol for each bound water, which is our estimate of its gain from outer waters. The lowest was given outer waters, as were any close second and any likely form with one or two more bound waters, which may last only among outer ones. The lowest of those was then taken, by that method and the potential's vibrations, or by DFT's own where those were in doubt. It's used in every method. The model with no outer waters uses the form from which that cluster was begun, which needn't be its own lowest. Except under its clusters, a species is described below as it is with no outer waters.", "outer_waters": "The learned potential searched about 250 arrangements of the outer waters on that form, and B3LYP-D4 relaxed the whole of the likeliest cluster in which the solute keeps its protons and ligands. Its vibrations are from one-sided differences of DFT's forces, less the potential's estimate of their anharmonic error. A solute X has the chemical potential of X(H₂O)₁₂, less that of (H₂O)₁₂ at a twelfth of the liquid's concentration. One minimum so stands for the liquid's many arrangements. Bound waters may come off as it relaxes, which leaves more than 12 outer ones, and those further ones are subtracted at water's own chemical potential. The solute's conformation isn't searched again among the waters, so it may keep an inner hydrogen bond that they would really open. A free ligand, or an ion with only water's ligands, usually has the mean of two or three independent searches. Any CCSD(T) value with outer waters is ωB97M-V's, plus what CCSD(T) changes in the reaction without them, in which each proton is for this counted as H₃O⁺ less H₂O. There is none if a species has another form among the waters.", "free_energies": "All methods share the terms for nuclear motion: a rigid rotor with B3LYP-D4's unscaled harmonic vibrations, from differences of its forces, with Grimme's free-rotor entropy for modes under about 100 cm⁻¹. Small imaginary wavenumbers, which waters' nearly free turns often give, count as real. The terms include the spin's multiplicity and the symmetry number, which for a complex and its clusters is that of its donors on the nearest ideal polyhedron, halved if it's chiral and its ligand isn't. A linear complex has the whole molecule's, if that is larger. Other forms, conformers and orbital degeneracy aren't counted. Solutes are at 1 mol/L, and water is the pure liquid.", "energies": "Final energies are single points by PySCF, in the def2-TZVPD basis with density fitting, in SMD's continuum of water at 25 °C, with SMD18's radii for Br and I and at least 2 Å for each metal. Elements past Kr have def2's scalar-relativistic core potentials, and there is no other relativity, no spin–orbit coupling and no counterpoise correction. The second continuum is C-PCM, with 1.2 times the van der Waals radii (1.32 Å for H, and at least 2.4 Å for metals) and no surface tensions. The values in a vacuum are on the same structures. There most ions with two or more negative charges don't bind their last electrons, which only the basis holds in. CCSD(T) is a composite estimate of its basis limit in a vacuum, with ωB97M-V's solvation energy added: Hartree–Fock in quadruple zeta, MP2's correlation extrapolated from triple and quadruple zeta (both by PySCF), and Psi4's DLPNO-CCSD(T) less its local MP2 in triple zeta, with its normal cut-offs, but for a tight one on pairs and looser ones on triples. The bases are jun-cc-pV(n+d)Z for H, B to F and Al to Cl, cc-pwCVnZ for the d block, and aug-cc-pwCVnZ less its highest diffuse shell for the heavier p block, with core potentials from Cu on. The d block's outer cores and the heavier p block's d shells are correlated, and other cores are frozen. On 14 small reactions of ours, the local approximation was 0.014 eV (0.6% of their mean size) from canonical CCSD(T) on average, and at most 0.04 eV (3%), and bound every complex a little too weakly.", "water": "With outer waters, a water molecule's chemical potential is the step from (H₂O)₁₂ to (H₂O)₁₃, by the means of about 16 searches of each. Without them, it's that of one molecule in the continuum, at 55.34 mol/L.", "properties": "Charges, spins and Wiberg's bond orders are of ωB97M-V's orbitals in SMD, in intrinsic atomic orbitals that are built on the free atoms' Hartree–Fock orbitals. The frontier levels are that calculation's too, where the lowest empty one is often a diffuse state, and the dipole is about the centre of mass.", "tests": "Of 464 species that were searched again with twice the starts, 13 came out over 14 kJ/mol lower with outer waters, which is 2.5 powers of ten in a constant, and 13 as much higher. The largest fall was 25 kJ/mol. Of 925 searches of outer waters on ions that had several, 1 ended over 25 kJ/mol above their middle one, or the lower of two. Such a stray is left out, but wouldn't be noticed in a complex with a ligand, which nearly always has only one. In 189 reactions with no outer waters, ωB97M-V/def2-QZVPPD was 2.9 kJ/mol from the main method on average (4.2% of their free energies' mean size). In 189 reactions with no outer waters, ωB97M-V by Psi4 was 0.9 kJ/mol from the main method on average (1.3% of their free energies' mean size).", "runs": "The runs below include those on rival forms, whose warnings needn't apply to the forms that are used."}, "results": [{"model": "with 12 outer waters", "equation": "[Cu(H₂O)₄]⁺ + C₄H₁₃N₃ ⇌ [Cu(C₄H₁₃N₃)(H₂O)]⁺ + 3 H₂O", "known_error": "Against 553 binding constants that were measured, or follow from measured constants, ωB97M-V's values with 12 outer waters were 2.5 powers of ten off on average (50% of their mean size), with a mean error of +1.8. The other methods' average misses were: PBE0-D3(BJ) 3.3, r²SCAN-D4 2.9, CCSD(T) 2.5 (on 131). Between like-charged cases that differ only in the ion or the ligand, the 2741 changes were off by 67% of their measured mean size, and 92% of the 1754 of a power of ten or more had the right sign. Within one oxidation state, the 2708 changes were off by 67% of their measured mean size, and 92% of the 1736 of a power of ten or more had the right sign. The check of ωB97M-V, whose marks were 2 powers of ten, 50% and 85%, was missed. For the 80 with a ligand that we class, like this one, as binding by three or more donors, the mean error was +6.2, with a standard deviation of 4.0. For the 8 with this case's charges, the mean error was +0.3, with a standard deviation of 1.5. For the 5 with this ion, the mean error was −1.1, with a standard deviation of 1.3. For the 3 with this ligand, the mean error was +4.5.", "scatter": "Independent searches of one solute's outer waters scatter by about 6 kJ/mol, which here is a standard deviation of about 1.4 in the value.", "log₁₀ K of binding": {"ωB97M-V": 9.5, "PBE0-D3(BJ)": 10.5, "r²SCAN-D4": 10.7, "CCSD(T)": 11.7}, "agreement": "The 4 methods agree in sign, and span 2.2, or 23% of ωB97M-V's value. They share the structures and the model of the water, whose errors aren't in that spread."}, {"model": "with no outer waters", "equation": "[Cu(H₂O)₄]⁺ + C₄H₁₃N₃ ⇌ [Cu(C₄H₁₃N₃)(H₂O)]⁺ + 3 H₂O", "known_error": "Against 553 binding constants that were measured, or follow from measured constants, ωB97M-V's values with no outer waters were 9.3 powers of ten off on average (185% of their mean size), with a mean error of +9.3. The other methods' average misses were: PBE0-D3(BJ) 10.0, r²SCAN-D4 10.1, LC-ωPBE-D3(BJ) 10.4, CCSD(T) 9.1 (on 188). Between like-charged cases that differ only in the ion or the ligand, the 2741 changes were off by 121% of their measured mean size, and 93% of the 1754 of a power of ten or more had the right sign. Within one oxidation state, the 2708 changes were off by 120% of their measured mean size, and 93% of the 1736 of a power of ten or more had the right sign. The check of ωB97M-V, whose marks were 2 powers of ten, 50% and 85%, was missed. For the 80 with a ligand that we class, like this one, as binding by three or more donors, the mean error was +16.8, with a standard deviation of 9.9. For the 8 with this case's charges, the mean error was +3.2, with a standard deviation of 1.3. For the 5 with this ion, the mean error was +1.9, with a standard deviation of 2.8. For the 3 with this ligand, the mean error was +10.7.", "log₁₀ K of binding": {"ωB97M-V": 16.6, "PBE0-D3(BJ)": 18.1, "r²SCAN-D4": 18.7, "LC-ωPBE-D3(BJ)": 20.3, "CCSD(T)": 18.8}, "agreement": "The 5 methods agree in sign, and span 3.7, or 22% of ωB97M-V's value. They share the structures and the model of the water, whose errors aren't in that spread.", "in_another_continuum": {"ωB97M-V in C-PCM": 18.4}}], "free_energy's_parts_kJ_per_mol": {"ωB97M-V energy in a vacuum": -98.2, "ωB97M-V SMD solvation": 18.4, "B3LYP-D4 nuclear motion, with spin and symmetry": -14.6, "total with no outer waters": -94.5, "ωB97M-V change to the model with outer waters": 40.2, "total with 12 outer waters": -54.3}, "species": [{"species": "[Cu(H₂O)₄]⁺", "spin": "singlet", "coordination_number": 4, "shape": "tetrahedral", "bonds_to_the_centre": [{"donor": "H₂O", "B3LYP-D4_lengths_Å": [2.13, 2.135, 2.158, 2.171], "ωB97M-V_bond_orders": [0.12, 0.11, 0.1, 0.1]}], "ωB97M-V_charges_e": {"Cu": 0.76, "H₂O, on average": 0.06}, "most_positive_proton": {"on": "O", "ωB97M-V_charge_e": 0.43, "B3LYP-D4_bond_length_Å": 0.97}, "ωB97M-V_levels_eV": {"highest filled": -8.526, "lowest empty": 0.333}, "ωB97M-V_dipole_D": 4.19, "ωB97M-V_SMD_solvation_energy_kJ_per_mol": -285.2, "CCSD_T1_diagnostic": 0.0129, "B3LYP-D4_zero_point_energy_kJ_per_mol": 247.7, "B3LYP-D4_symmetric_stretch_of_the_bonds_to_the_centre_cm⁻¹": 277, "symmetry_number": 12, "searched": {"relaxations by the learned potential": 264, "constitutions ranked by DFT": 9, "forms that DFT began to relax": 6}, "other_forms": [{"form": "[Cu(H₂O)₃]⁺", "spin": "singlet", "shape": "T-shaped", "donors": {"H₂O": 3}, "free_energy_above_it_with_no_outer_waters_kJ_per_mol": {"ωB97M-V": -3.2, "PBE0-D3(BJ)": -3.8, "r²SCAN-D4": -4.4, "LC-ωPBE-D3(BJ)": -6.5}}, {"form": "[Cu(H₂O)₂]⁺", "spin": "singlet", "shape": "linear", "donors": {"H₂O": 2}, "free_energy_above_it_with_no_outer_waters_kJ_per_mol": {"ωB97M-V": -0.9, "PBE0-D3(BJ)": -2.3, "r²SCAN-D4": 0.8, "LC-ωPBE-D3(BJ)": -6.2}}], "forms_compared_with_outer_waters": {"about": "Each is from its own search, and as DFT left it. Their free energies are by ωB97M-V and the learned potential's vibrations, and are unsure by about 10 kJ/mol. ", "forms": [{"form": "[Cu(H₂O)₄]⁺", "spin": "singlet", "shape": "tetrahedral", "donors": {"H₂O": 4}, "free_energy_kJ_per_mol": 0}, {"form": "[Cu(H₂O)₃]⁺", "spin": "singlet", "shape": "trigonal planar", "donors": {"H₂O": 3}, "free_energy_kJ_per_mol": 6}]}, "its_clusters_with_outer_waters": [{"hydrogen_bonds_given_to_the_outer_waters": 8, "hydrogen_bonds_taken_from_them": 4, "ωB97M-V_charge_on_them_e": 0.31, "B3LYP-D4_bonds_to_the_centre_Å": {"H₂O": [2.062, 2.175, 2.176, 2.201]}, "ωB97M-V_chemical_potential_less_that_with_no_outer_waters_kJ_per_mol": -1.8}, {"hydrogen_bonds_given_to_the_outer_waters": 8, "hydrogen_bonds_taken_from_them": 4, "ωB97M-V_charge_on_them_e": 0.32, "B3LYP-D4_bonds_to_the_centre_Å": {"H₂O": [2.064, 2.183, 2.183, 2.208]}, "ωB97M-V_chemical_potential_less_that_with_no_outer_waters_kJ_per_mol": -3.8}]}, {"species": "C₄H₁₃N₃", "spin": "singlet", "most_positive_proton": {"on": "N", "ωB97M-V_charge_e": 0.298, "B3LYP-D4_bond_length_Å": 1.021}, "ωB97M-V_most_negative_donor's_charge_e": -0.73, "ωB97M-V_levels_eV": {"highest filled": -8.738, "lowest empty": 1.395}, "ωB97M-V_dipole_D": 3.0, "ωB97M-V_SMD_solvation_energy_kJ_per_mol": -45.1, "CCSD_T1_diagnostic": 0.0092, "B3LYP-D4_zero_point_energy_kJ_per_mol": 483.0, "symmetry_number": 1, "searched": {"relaxations by the learned potential": 176, "constitutions ranked by DFT": 1, "forms that DFT began to relax": 5}, "its_clusters_with_outer_waters": [{"hydrogen_bonds_given_to_the_outer_waters": 1, "hydrogen_bonds_taken_from_them": 3, "ωB97M-V_charge_on_them_e": -0.32, "ωB97M-V_chemical_potential_less_that_with_no_outer_waters_kJ_per_mol": 2.6}, {"hydrogen_bonds_given_to_the_outer_waters": 0, "hydrogen_bonds_taken_from_them": 3, "ωB97M-V_charge_on_them_e": -0.36, "ωB97M-V_chemical_potential_less_that_with_no_outer_waters_kJ_per_mol": -0.1}, {"hydrogen_bonds_given_to_the_outer_waters": 1, "hydrogen_bonds_taken_from_them": 3, "ωB97M-V_charge_on_them_e": -0.36, "ωB97M-V_chemical_potential_less_that_with_no_outer_waters_kJ_per_mol": -2.3}]}, {"species": "[Cu(C₄H₁₃N₃)(H₂O)]⁺", "spin": "singlet", "coordination_number": 4, "shape": "irregular, and nearest to tetrahedral", "bonds_to_the_centre": [{"donor": "amine N (like atom 1) of C₄H₁₃N₃", "B3LYP-D4_lengths_Å": [2.046, 2.052], "ωB97M-V_bond_orders": [0.19, 0.19]}, {"donor": "amine N (like atom 2) of C₄H₁₃N₃", "B3LYP-D4_lengths_Å": [2.293], "ωB97M-V_bond_orders": [0.06]}, {"donor": "H₂O", "B3LYP-D4_lengths_Å": [2.253], "ωB97M-V_bond_orders": [0.09]}], "ωB97M-V_charges_e": {"Cu": 0.69, "C₄H₁₃N₃": 0.26, "H₂O": 0.05}, "most_positive_proton": {"on": "O", "ωB97M-V_charge_e": 0.424, "B3LYP-D4_bond_length_Å": 0.97}, "ωB97M-V_levels_eV": {"highest filled": -7.619, "lowest empty": 0.722}, "ωB97M-V_dipole_D": 2.18, "ωB97M-V_SMD_solvation_energy_kJ_per_mol": -219.6, "CCSD_T1_diagnostic": 0.0138, "B3LYP-D4_zero_point_energy_kJ_per_mol": 557.6, "symmetry_number": 1, "searched": {"relaxations by the learned potential": 220, "constitutions ranked by DFT": 28, "forms that DFT began to relax": 9}, "other_forms": [{"form": "[Cu(C₄H₁₃N₃)]⁺", "spin": "singlet", "shape": "T-shaped", "donors": {"amine N (like atom 1) of C₄H₁₃N₃": 2, "amine N (like atom 2) of C₄H₁₃N₃": 1}, "free_energy_above_it_with_no_outer_waters_kJ_per_mol": {"ωB97M-V": -6.7, "PBE0-D3(BJ)": -9.5, "r²SCAN-D4": -8.4, "LC-ωPBE-D3(BJ)": -9.4}}, {"form": "[Cu(C₄H₁₃N₃)(H₂O)₂]⁺", "spin": "singlet", "shape": "seesaw", "donors": {"amine N (like atom 1) of C₄H₁₃N₃": 1, "amine N (like atom 2) of C₄H₁₃N₃": 1, "H₂O": 2}, "free_energy_above_it_with_no_outer_waters_kJ_per_mol": {"ωB97M-V": 20.5, "PBE0-D3(BJ)": 14.8, "r²SCAN-D4": 11.5, "LC-ωPBE-D3(BJ)": 23.0}}], "B3LYP-D4_harmonic_wavenumbers_cm⁻¹": "38 49 73 87 108 157 192 212 233 253 284 313 349 388 399 413 464 505 570 609 748 833 872 891 900 971 993 1016 1047 1066 1071 1077 1151 1168 1229 1282 1298 1309 1325 1372 1384 1403 1410 1450 1454 1457 1465 1481 1577 1588 1591 2996 3006 3037 3041 3080 3082 3101 3103 3478 3486 3540 3550 3551 3764 3840", "B3LYP-D4_atoms_Å": "Cu 0.000 0.000 0.000; N 0.966 -0.994 1.513; C 2.423 -0.810 1.303; C 2.771 -0.846 -0.184; N 2.097 0.245 -0.893; C 1.879 0.074 -2.332; C 0.664 -0.805 -2.637; N -0.548 -0.309 -1.947; H 0.737 -1.990 1.471; H 0.708 -0.691 2.454; H 2.703 0.170 1.720; H 3.007 -1.578 1.839; H 3.870 -0.809 -0.303; H 2.436 -1.806 -0.610; H 2.582 1.124 -0.715; H 2.760 -0.356 -2.847; H 1.712 1.076 -2.760; H 0.842 -1.835 -2.292; H 0.524 -0.845 -3.731; H -1.313 -0.975 -2.071; H -0.865 0.562 -2.383; O -0.834 1.934 0.800; H -1.674 2.179 0.379; H -1.045 1.877 1.746", "forms_compared_with_outer_waters": {"about": "Each is from its own search, and as DFT left it. Their free energies are by ωB97M-V and the learned potential's vibrations, and are unsure by about 10 kJ/mol. ", "forms": [{"form": "[Cu(C₄H₁₃N₃)(H₂O)]⁺", "spin": "singlet", "shape": "tetrahedral", "donors": {"amine N (like atom 1) of C₄H₁₃N₃": 2, "amine N (like atom 2) of C₄H₁₃N₃": 1, "H₂O": 1}, "free_energy_kJ_per_mol": 0}, {"form": "[Cu(C₄H₁₃N₃)(H₂O)]⁺", "spin": "singlet", "shape": "T-shaped", "donors": {"amine N (like atom 1) of C₄H₁₃N₃": 1, "amine N (like atom 2) of C₄H₁₃N₃": 1, "H₂O": 1}, "free_energy_kJ_per_mol": 4}, {"form": "[Cu(C₄H₁₃N₃)]⁺", "spin": "singlet", "shape": "T-shaped", "donors": {"amine N (like atom 1) of C₄H₁₃N₃": 2, "amine N (like atom 2) of C₄H₁₃N₃": 1}, "free_energy_kJ_per_mol": 19}]}, "its_clusters_with_outer_waters": [{"hydrogen_bonds_given_to_the_outer_waters": 4, "hydrogen_bonds_taken_from_them": 1, "ωB97M-V_charge_on_them_e": 0.09, "B3LYP-D4_bonds_to_the_centre_Å": {"amine N (like atom 1) of C₄H₁₃N₃": [2.042, 2.046], "amine N (like atom 2) of C₄H₁₃N₃": [2.249], "H₂O": [2.186]}, "ωB97M-V_chemical_potential_less_that_with_no_outer_waters_kJ_per_mol": 10.4}], "the_first_cluster's_B3LYP-D4_atoms_Å": "Cu 0.000 0.000 0.000; N 1.130 -0.976 1.392; C 2.530 -0.532 1.192; C 2.839 -0.348 -0.294; N 1.962 0.676 -0.868; C 1.738 0.634 -2.314; C 0.694 -0.413 -2.712; N -0.563 -0.231 -1.953; H 1.071 -1.992 1.269; H 0.838 -0.794 2.352; H 2.662 0.430 1.711; H 3.245 -1.247 1.633; H 3.910 -0.100 -0.419; H 2.667 -1.301 -0.819; H 2.283 1.604 -0.588; H 2.667 0.438 -2.883; H 1.378 1.630 -2.619; H 1.068 -1.425 -2.495; H 0.527 -0.351 -3.801; H -1.201 -1.008 -2.135; H -1.051 0.607 -2.279; O -1.117 1.642 0.913; H -2.031 1.678 0.532; H -1.235 1.472 1.877; O -3.592 1.937 -0.178; H -3.424 2.878 -0.423; H -3.689 1.444 -1.030; O -0.615 -1.346 4.458; H -0.809 -2.088 3.824; H 0.347 -1.353 4.575; O -3.988 0.289 2.065; H -3.969 0.943 1.334; H -3.252 0.566 2.656; O -0.085 3.626 -0.614; H 0.041 3.170 -1.461; H -0.384 2.914 0.007; O -3.905 0.513 -2.500; H -3.691 -0.430 -2.287; H -3.260 0.770 -3.177; O 0.951 -4.044 1.177; H 1.606 -4.608 1.617; H 0.732 -4.514 0.357; O -2.759 4.522 -0.753; H -2.967 4.857 -1.638; H -1.796 4.317 -0.776; O -1.297 -3.308 2.704; H -1.820 -2.787 2.051; H -0.514 -3.616 2.196; O 2.632 3.690 0.109; H 1.672 3.735 -0.104; H 2.663 3.568 1.069; O -2.581 -1.704 0.833; H -3.140 -1.015 1.282; H -1.758 -1.223 0.599; O -3.294 -2.053 -1.788; H -4.020 -2.687 -1.885; H -3.118 -1.996 -0.816; O -1.668 0.956 3.498; H -1.245 0.133 3.863; H -1.686 1.595 4.225"}], "run_times": ["a search by a learned potential (OrbMol-v2, with a cheap continuum), with single points by B3LYP-D4 in C-PCM water in PySCF, 3 runs (3 to 20 atoms): 18 to 172 s each on 8 vCPUs (AMD EPYC).", "relaxation of the likeliest forms by B3LYP-D4 in C-PCM water, in PySCF, 2 runs (3 to 13 atoms): 17 to 305 s each on 4 vCPUs (AMD EPYC).", "a search by a learned potential (OrbMol-v2, with a cheap continuum), with single points and forces by B3LYP-D4 in C-PCM water in PySCF (13 atoms): 83 s on 8 vCPUs (AMD EPYC).", "vibrations by B3LYP-D4 in C-PCM water, in PySCF, 4 runs (3 to 13 atoms): 5 to 208 s each on 4 vCPUs (AMD EPYC).", "def2-TZVPD single points in PySCF, in four functionals in SMD water, and in ωB97M-V also in C-PCM and a vacuum, 12 runs (3 to 27 atoms): 11 to 1,155 s each on 4 vCPUs (AMD EPYC, Intel Xeon).", "a search of outer waters by a learned potential (OrbMol-v2, with a cheap continuum), 10 runs (46 to 63 atoms): 591 to 1,474 s each on 32 vCPUs (AMD EPYC, Intel Xeon).", "relaxation with outer waters by B3LYP-D4 in C-PCM water, in PySCF, 10 runs (46 to 63 atoms): 387 to 2,212 s each on 16 vCPUs (AMD EPYC, Intel Xeon).", "def2-TZVPD single points in PySCF, in three functionals in SMD water, 8 runs (46 to 57 atoms): 637 to 1,712 s each on 16 vCPUs (AMD EPYC, Intel Xeon).", "vibrations with outer waters by B3LYP-D4 in C-PCM water, in PySCF, 13 runs (49 to 60 atoms): 1,102 to 2,099 s each on 32 vCPUs (AMD EPYC, Intel Xeon).", "relaxation of the likeliest forms by B3LYP-D4 in C-PCM water, in PySCF, 2 runs (20 to 27 atoms): 270 to 641 s each on 8 vCPUs (AMD EPYC).", "vibrations by B3LYP-D4 in C-PCM water, in PySCF, 4 runs (20 to 27 atoms): 150 to 831 s each on 16 vCPUs (AMD EPYC).", "a search by a learned potential (OrbMol-v2, with a cheap continuum), with single points and forces by B3LYP-D4 in C-PCM water in PySCF (30 atoms): 650 s on 16 vCPUs (AMD EPYC).", "def2-TZVPD single points in PySCF, in three functionals in SMD water, 2 runs (60 to 63 atoms): 1,138 to 1,184 s each on 32 vCPUs (AMD EPYC)."]}